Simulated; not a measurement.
{"formula": "AcTc2O8Br", "space_group": "C2/m", "property": "spin–orbit splittings at the band edges", "method": {"name": "r²SCAN with spin–orbit coupling", "program": "dft", "known_error": "In our tests on 11 semiconductors with no atom heavier than tellurium, r²SCAN's split-off energies were typically 5% under the measured ones (in Carrier and Wei, arXiv:cond-mat/0403409), while its gaps are usually too narrow, and its spin splittings have had only one test against measurement (Sakano et al., arXiv:1205.3005)."}, "notes": ["The bands, and so the gap, were made self-consistent with spin–orbit coupling, with no atom moved.", "The crystal has an inversion, which with time reversal keeps every level twofold, so no band's spins are split.", "Coordinates of k are in the reciprocal axes of the conventional cell.", "The remaining notes are on the crystal's structure and ground state.", "The gap in r²SCAN is typically 20 to 30% too narrow, by our tests.", "With spin–orbit coupling a gap in r²SCAN is usually too narrow, so it needn't be nearer the real one than the gap without."], "values": {"r²SCAN_gap_without_the_coupling_eV": 2.33, "r²SCAN_gap_with_the_coupling_eV": 2.21, "valence_top_at": "near k = (1, 0.25, 0)", "conduction_bottom_at": "Γ", "valence_spin_splitting_meV": 0, "valence_spin_splitting_coefficient_α_eV_Å": 0, "conduction_spin_splitting_meV": 0, "conduction_spin_splitting_coefficient_α_eV_Å": 0}, "structure": {"cell": {"a": 12.283, "b": 7.04, "c": 6.17, "beta": 95.27}, "sites": [["Ac", "2a", 0, 0, 0], ["Tc", "4i", 0.3225, 0, 0.776], ["O", "4i", 0.2005, 0, 0.8924], ["O", "4i", 0.298, 0, 0.5033], ["O", "8j", 0.1035, 0.3007, 0.1421], ["Br", "2c", 0, 0, 0.5]], "relaxed_in": "r²SCAN", "starting_structure": "a calculated one from the Alexandria database"}, "ground_state": {"method": "r²SCAN", "program": "dft", "energy_above_hull_meV_per_atom": 0, "magnetic_order": "none"}, "notes_on_the_results": {"notes": ["Without the coupling, neither edge is a threefold level that lies clear of the other bands, so no split-off energy is given."]}, "run_times": {"this_property": ["r²SCAN+SOC single point with band energies (12 atoms, 48 k-points, with a search for the band edges over many further k-points): 6.2 min on 16 vCPUs (Intel Xeon)."]}}